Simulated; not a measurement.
{"formula": "CaRuSi", "space_group": "P4/nmm", "property": "Mössbauer parameters", "of": {"nucleus": "99Ru"}, "method": {"name": "r²SCAN", "program": "dft", "known_error": "In our tests its isomer shifts missed 11 measured ones by 0.06 mm/s on average, of a range of 1.9."}, "notes": ["The parameters are for atoms at rest. Velocities are for the γ ray of 89.4 keV. The coupling is eQVzz, for the excited level's tabulated quadrupole moment Q of +231 mb (Stone, IAEA, INDC(NDS)-0833, 2021).", "The isomer shift is against Ru metal, from the density at the nucleus by a straight line that is fitted to the measured shifts of 11 sites. Four of those are complex ions, which we calculated in salts of our own choice. We haven't compared this nucleus's calculated couplings with measured ones."], "values": {"sites": {"Ru": {"isomer_shift_mm_per_s": -0.33, "quadrupole_coupling_mm_per_s": 0.77, "Vzz_1e21_V_per_m2": 9.9, "asymmetry": 0, "Vzz_axis": "along c"}}}, "structure": {"origin_choice": 2, "cell": {"a": 4.254, "c": 6.634}, "sites": [["Ca", "2c", 0.25, 0.25, 0.3199], ["Ru", "2a", 0.75, 0.25, 0], ["Si", "2c", 0.25, 0.25, 0.8329]], "relaxed_in": "r²SCAN", "starting_structure": "a calculated one, made by putting other elements into a structure from the Materials Project or the Crystallography Open Database and relaxing it with the learned potential PET-OMat"}, "ground_state": {"method": "r²SCAN", "program": "dft", "energy_above_hull_meV_per_atom": 0, "magnetic_order": "none"}, "notes_on_the_results": {"notes": ["By Löwdin's projections, Ru's d orbitals hold 7.61 electrons, and dxy + dx²−y² − (dxz + dyz)/2 − dz² is −0.27, with z along the axis of Vzz. These counts move charge from anions to cations, so they compare only between sites with like neighbours, and to about 0.03 electron. A positive imbalance makes Vzz more positive, but uneven p orbitals, which aren't counted, often outweigh it."]}, "run_times": {"this_property": ["r²SCAN single point with electric field gradients (6 atoms, 3,200 k-points): 9 s on 16 vCPUs (AMD EPYC).", "r²SCAN single point with electric field gradients (6 atoms, 1,536 k-points): 18 s on 4 vCPUs (AMD EPYC).", "r²SCAN single point (6 atoms, 720 k-points): 11 s on 4 vCPUs (AMD EPYC).", "Together these used 4.3 vCPU-minutes."]}}